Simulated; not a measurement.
{"formula": "InSnMoO6", "space_group": "P4_2nm", "property": "magnetic ordering temperature, exchange couplings and magnons", "method": {"name": "r²SCAN+U (U = 2.7 eV on Mo) fit to collinear orders' energies, with a classical Monte Carlo", "program": "The DFT code and UppASD 6.0.2", "known_error": "On oxides and fluorides with a U it was mostly too low, and came within a quarter of the measured ordering temperature for 7 of 9 in our first test but only 1 of 11 in a second, where it gave 0.1 to 2 times the measured one, and it was far too high for a ferromagnetic iodide."}, "notes": ["The couplings are from the energies of collinear orders, with the relaxed crystal held. 12 runs were made, in cells of up to 36 atoms. The k-meshes have 24 to 75 points.", "The magnons are from linear spin-wave theory without anisotropy.", "The Curie–Weiss temperature is much rougher than an ordering temperature, and can have the wrong sign where couplings compete.", "A coupling's neighbours are the number of such pairs that an atom of its first site has, on average.", "With the same couplings, quantum spins S would have mean-field and Curie–Weiss temperatures (S + 1)/S times as large as these classical ones.", "With a U the couplings and magnons may still be too strong. Classical spins order too low, which can hide that in the temperature.", "The values leave out spin–orbit coupling.", "The remaining notes are on the crystal's structure and ground state.", "The gap in r²SCAN+U may be too narrow, but a U on Mo or W can also open a gap in a crystal that is really a metal.", "r²SCAN+U can choose the wrong magnetic order, or give one to a crystal that really has none.", "A U can give moments to a compound with one d electron that really has none, as it does the metal SrVO₃, and VO₂, whose ions really pair."], "values": {"neel_temperature_K": 29, "mean_field_temperature_K": 38, "curie_weiss_temperature_K": -38, "model_keeps_the_order": true, "magnon_bandwidth_meV": 20, "fastest_magnon_speed_km_per_s": 14, "slowest_magnon_speed_km_per_s": 7.0, "mean_spins_with_what_they_induce_μB": {"Mo": 1.0}, "chief_couplings": [{"pair": "Mo–Mo", "distance_Å": 5.89, "neighbours": 8, "spins": "opposed", "J_meV": -1.22}]}, "structure": {"cell": {"a": 4.729, "c": 9.691}, "sites": [["In", "2a", 0, 0, 0], ["Sn", "2a", 0, 0, 0.3337], ["Mo", "2a", 0, 0, 0.666], ["O", "4c", 0.1852, 0.1852, 0.5061], ["O", "4c", 0.1961, 0.1961, 0.8237], ["O", "4c", 0.2116, 0.2116, 0.1742]], "relaxed_in": "r²SCAN+U (U = 2.7 eV on Mo)", "starting_structure": "a calculated one from the Alexandria database"}, "ground_state": {"method": "r²SCAN+U", "program": "dft", "energy_above_hull_meV_per_atom": 18, "magnetic_order": "antiferromagnetic"}, "notes_on_the_results": {"notes": ["They are fitted to E = −Σ J e·e over pairs of unit vectors, so a positive J favours parallel spins. There are 4 couplings, out to 6.7 Å, which take in those of longer bonds. Of the couplings, 2 are too small to tell from none, and taken as none. The fit misses the energies by 0.08 meV per spin, where those energies span 9.8 meV per spin.", "All of one atom's couplings add up to: Mo +9.77 meV. In such a sum each counts as positive where it favours this order. In the model, parallel spins lie 9.8 meV per spin above this order, with the structure held.", "In the model this order is stable against every small turn, so no spiral, canting or other order lies lower."]}, "run_times": {"this_property": ["r²SCAN+U single point, 8 runs (spin-polarised): from 20 s (18 atoms, 75 k-points) to 63 s (36 atoms, 24 k-points) on 4 vCPUs (AMD EPYC), summing to 5.6 min.", "r²SCAN+U single point, 4 runs (36 atoms, spin-polarised): from 19 s (24 k-points) to 27 s (32 k-points) on 16 vCPUs (AMD EPYC), summing to 95 s.", "UppASD, classical Heisenberg Monte Carlo temperature scan with the model's ground state and spin waves (2 spins and 8 couplings per cell, supercells of some thousands of spins): 26 s on 16 vCPUs (AMD EPYC).", "Together these used 55 vCPU-minutes."]}}